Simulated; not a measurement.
{"formula": "C4H2CsN3O4", "space_group": "P2_1/c", "property": "orbital make-up of the electronic states", "method": {"name": "r²SCAN+rVV10, with Löwdin's projections of the states", "program": "our DFT code", "known_error": "In our tests on 61 crystals, our DFT code and VASP agreed within 0.05 eV on a centre and 1 point on a share nine times in ten, but another choice of orbitals often changes a share by 10 to 60% of itself, and typically moves a centre by 0.1 eV, or by 0.3 for an early metal's d and 0.7 for a metal's p."}, "notes": ["Our DFT code projects the states on free atoms' orbitals, made orthogonal by Löwdin's method, and our own script averages over energy, so counts and shares are approximate.", "A shell's centre is the mean energy of the middle 80% of its filled states, over all its element's atoms, and its marks are the means around their 10% and 90% points. Its count includes its share of the bonds, so a formally empty shell has one too.", "Energies are from the valence-band top, and states are counted down to −12 eV, or −17 for Cs 5p. A shell may have gaps between its marks, so its centre is a mean and needn't be a level. Weight in a distant band can pull a mark far out, and the centre too.", "The shares of the highest filled and the lowest empty state are means over any states that are degenerate with them. Those within 0.3 eV can differ, since a flatter band nearby can outweigh that state.", "The rest of the states lies in shells that aren't named, such as most elements' outer s, or in no orbital, as between the atoms. Most metals' empty p shells aren't projected on, so their neighbours' counts and shares take in part of that weight.", "The empty d shell of Cs isn't projected on, so the other atoms' shares take in part of that weight.", "These states are calculated without spin–orbit coupling, which would split Cs 5p.", "The remaining notes are on the crystal's structure and ground state.", "The gap in r²SCAN+rVV10 is typically 20 to 30% too narrow, by our tests."], "caution": "Some of these results are doubtful; see the notes after them.", "values": {"filled_shells": {"Cs 5p": {"electrons_per_atom": 6.0, "centre_eV": -5.5, "lower_mark_eV": -6.1, "upper_mark_eV": -4.3}, "C 2p": {"electrons_per_atom": 2.3, "centre_eV": -5.65, "lower_mark_eV": -10.6, "upper_mark_eV": -0.7}, "O 2p": {"electrons_per_atom": 4.7, "centre_eV": -2.84, "lower_mark_eV": -7.4, "upper_mark_eV": -0.3}, "N 2p": {"electrons_per_atom": 3.3, "centre_eV": -4.36, "lower_mark_eV": -10.3, "upper_mark_eV": -0.8}, "H 1s": {"electrons_per_atom": 0.5, "centre_eV": -8.46, "lower_mark_eV": -10.7, "upper_mark_eV": -4.1}}, "shares_within_0.3_eV_of_the_valence_band_top_percent": {"O 2p": 80, "N 2p": 9, "C 2p": 5, "the rest": 5}, "shares_within_0.3_eV_of_the_conduction_band_bottom_percent": {"C 2p": 52, "O 2p": 26, "N 2p": 18, "the rest": 4}, "shares_of_the_highest_filled_state_percent": {"O 2p": 79, "N 2p": 8, "C 2p": 7, "the rest": 5}, "shares_of_the_lowest_empty_state_percent": {"C 2p": 52, "O 2p": 25, "N 2p": 19, "the rest": 5}}, "structure": {"cell": {"a": 8.263, "b": 10.461, "c": 7.874, "beta": 95.53}, "sites": [["Cs", "4e", 0.1551, 0.1503, 0.3985], ["C", "4e", 0.1898, 0.505, 0.4324], ["C", "4e", 0.2362, 0.6374, 0.4802], ["C", "4e", 0.3595, 0.6843, 0.5966], ["C", "4e", 0.4863, 0.6251, 0.72], ["O", "4e", 0.0867, 0.0199, 0.8155], ["O", "4e", 0.2653, 0.0859, 0.0243], ["O", "4e", 0.4165, 0.1971, 0.699], ["O", "4e", 0.481, 0.5029, 0.7319], ["N", "4e", 0.1538, 0.7383, 0.4063], ["N", "4e", 0.2187, 0.6563, 0.9708], ["N", "4e", 0.3424, 0.6884, 0.0842], ["H", "4e", 0.4088, 0.6175, 0.1515], ["H", "4e", 0.3579, 0.0507, 0.112]], "relaxed_in": "r²SCAN+rVV10", "starting_structure": "a measured one from the Crystallography Open Database"}, "ground_state": {"method": "r²SCAN+rVV10", "program": "our DFT code", "energy_above_hull_meV_per_atom": 174, "magnetic_order": "none"}, "notes_on_the_results": {"notes": ["What a shell has below the lowest energy that is counted, as in the 2s bands of N, O and F, is left out, so its count can be short. That limit may run through a band here, so the marks and centres of C 2p, N 2p and H 1s may depend on it.", "The highest energy at which Cs 5p holds most of the states is −5.27 eV, with no empty range between that and the next filled states.", "The remaining notes are on the crystal's structure and ground state.", "Its volume ends 6% smaller than in the measured structure from which it began."]}, "run_times": {"this_property": ["Our DFT code, r²SCAN+rVV10 single point with density of states (56 atoms, 36 k-points, 294-point k-mesh for the density of states): 2.3 min on 16 vCPUs (AMD EPYC)."]}}